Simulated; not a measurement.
{"formula": "VFe5", "space_group": "P4/mmm", "property": "Bader charges", "method": {"name": "r²SCAN, with Bader's analysis of the density", "program": "our DFT code", "known_error": "In our tests on over 100 crystals, our DFT code's and VASP's mean charges of an element differed by 0.01 e in the median, and by about 0.3 e at most, in perchlorates, where our DFT code's match a calculation with all the electrons."}, "notes": ["Sites are numbered by element in the order of the structure's list, and are given only where an element's atoms differ by 0.05 e or more.", "A Bader charge is not an oxidation state: in a salt it's usually smaller, and in an alloy it also counts how the atoms share the space.", "Our own script averages the atoms' charges, and gives any maximum of the density on a bond between two like atoms of a non-metal or metalloid to those atoms.", "Electrons between the atoms, as in an electride, count as an atom's unless the density has a maximum there.", "The remaining notes are on the crystal's structure and ground state.", "r²SCAN puts the magnetic metals Cr, Fe and Co too low in energy beside many of their compounds, so one that has been made can seem unstable, most of all where that element is among its competing phases.", "r²SCAN can give a metal moments that are too large, or that the real one lacks, and can choose the wrong order."], "structure": {"cell": {"a": 2.906, "c": 8.483}, "sites": [["V", "1a", 0, 0, 0], ["Fe", "1d", 0.5, 0.5, 0.5], ["Fe", "2g", 0, 0, 0.3352], ["Fe", "2h", 0.5, 0.5, 0.1691]], "relaxed_in": "r²SCAN", "starting_structure": "a calculated one from the Alexandria database"}, "values": {"mean_charges_e": {"V": 0.83, "Fe": -0.17}, "charges_of_unlike_sites_e": {"Fe1": 0.0, "Fe2": -0.01, "Fe3": -0.4}, "mean_basin_volumes_Å3": {"V": 10.2, "Fe": 12.3}}, "ground_state": {"method": "r²SCAN", "program": "our DFT code", "energy_above_hull_meV_per_atom": 25, "magnetic_order": "ferrimagnetic"}, "run_times": {"this_property": ["Our DFT code, r²SCAN single point with Bader charges (6 atoms, 1,152 k-points, spin-polarised): 66 s on 4 vCPUs (AMD EPYC)."]}}